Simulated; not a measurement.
{"formula": "CsCdP3O9", "space_group": "Pnma", "property": "Bader charges", "method": {"name": "r²SCAN, with Bader's analysis of the density", "program": "our DFT code", "known_error": "In our tests on over 100 crystals, our DFT code's and VASP's mean charges of an element differed by 0.01 e in the median, and by about 0.3 e at most, in perchlorates, where our DFT code's match a calculation with all the electrons."}, "notes": ["Sites are numbered by element in the order of the structure's list, and are given only where an element's atoms differ by 0.05 e or more.", "A Bader charge is not an oxidation state: in a salt it's usually smaller, and in an alloy it also counts how the atoms share the space.", "Our own script averages the atoms' charges, and gives any maximum of the density on a bond between two like atoms of a non-metal or metalloid to those atoms.", "The remaining notes are on the crystal's structure and ground state.", "The gap in r²SCAN is typically 20 to 30% too narrow, by our tests."], "structure": {"cell": {"a": 9.622, "b": 7.533, "c": 12.69}, "sites": [["Cs", "4c", 0.1141, 0.25, 0.0838], ["Cd", "4c", 0.4857, 0.25, 0.7212], ["P", "4c", 0.2042, 0.25, 0.5412], ["P", "8d", 0.2479, 0.0517, 0.3506], ["O", "4c", 0.0966, 0.25, 0.6237], ["O", "4c", 0.293, 0.25, 0.3159], ["O", "4c", 0.3553, 0.25, 0.5681], ["O", "8d", 0.121, 0.049, 0.8679], ["O", "8d", 0.1431, 0.5143, 0.2744], ["O", "8d", 0.1735, 0.0852, 0.4624]], "relaxed_in": "r²SCAN", "starting_structure": "a measured one from the Crystallography Open Database"}, "values": {"mean_charges_e": {"Cs": 0.92, "Cd": 1.52, "P": 3.86, "O": -1.56}, "charges_of_unlike_sites_e": {"O1": -1.53, "O2": -1.62, "O3": -1.54, "O4": -1.53, "O5": -1.53, "O6": -1.6}, "mean_basin_volumes_Å3": {"Cs": 34.9, "Cd": 14.4, "P": 3.0, "O": 17.1}}, "ground_state": {"method": "r²SCAN", "program": "our DFT code", "energy_above_hull_meV_per_atom": 0, "magnetic_order": "none"}, "notes_on_the_results": {"notes": ["The basins leave out 8% of the cell, where the density is under 0.001 electrons per bohr³."]}, "run_times": {"this_property": ["Our DFT code, r²SCAN single point with Bader charges (56 atoms, 54 k-points): 56 s on 16 vCPUs (AMD EPYC)."]}}